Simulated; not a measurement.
{"material": "amorphous SiO₂/largely crystalline HfO₂ with an oxide layer of 75% Ca and 25% Nb", "family": "dipole layers between amorphous silica and largely crystalline hafnia", "design": {"dopant": "Nb", "codopant": "Ca", "share": 75}, "added_cations_1e14_per_cm2": {"Ca": 5.44, "Nb": 1.81}, "method": "Learned potentials made this structure. NEP89 quenched the two films, and PET-MAD relaxed them, and then, with every mass set to 25 u, melted the middle of the stack at 5000 K, held it at 3200 K for 4.5 ps, cooled it to 1400 K in 9 ps and then to 100 K, and relaxed it. r²SCAN at 500 eV (PAW, Γ point, dipole correction) then relaxed it for up to 12 steps, towards 0.12 eV/Å. Atoms tagged 0 stayed where the potentials put them, and those tagged 2 moved as one body. The undoped stacks' and crystalline oxides' values were calculated beforehand in the DFT code, with the same PAW files. A threshold shift is the vacuum step of a blank, which is the same stack with a layer of HfO₂, less this stack's.", "check_against_measurements": "This method missed its check: for six elements, differences between mean shifts were 0.32 V off, where 0.25 was allowed and predicting no change gives 0.44. That supports a large change's direction, and not its size. The other quantities are unchecked. No measured shift was compared for Ca. No measured shift was compared for Nb.", "limits": "There is no silicon channel, gate metal or fixed charge, and the layer was put at the interface by hand. The potentials have no explicit long-range electrostatics. PET-MAD's energies favour large dipoles more than r²SCAN's do, so it probably exaggerates differences between layers. The slab's free faces can set its gap. The melt's height is fixed by an assumed volume for each oxide, which the added thickness mostly repeats.", "note": "This is one small glass. Its step scatters from glass to glass by 0.6 to 1.2 V, depending on the layer, so only the mean of many is a prediction. A state's shares are as the DFT code divides it among the atoms, and another division would give other shares.", "zero_of_the_shifts": "The blank only adds HfO₂ to HfO₂, which should shift nothing, yet its vacuum step lies 0.26 ± 0.05 V from that of the stack with no layer, for an unknown cause. So the zero of these shifts is unsure by about that much, and those from the blank were mostly more negative than the measured ones.", "threshold_shift_of_all_cells_V": {"mean": -0.777, "standard_error": 0.077, "cells": 128, "mean_from_the_stack_with_no_layer": -0.513}, "r2SCAN": {"vacuum_step_hafnia_less_silica_eV": -1.069, "slab_gap_eV": 3.467, "highest_filled_state_shares": {"O": 0.94, "Si": 0.03, "Hf": 0.02, "Ca": 0.01, "Nb": 0.01}, "lowest_empty_state_shares": {"O": 0.33, "Si": 0.01, "Hf": 0.05, "Ca": 0.02, "Nb": 0.6}, "threshold_shift_V": -0.93, "largest_force_left_eV_per_angstrom": 0.056, "dopants": {"Ca": {"effective_coordination_number": 4.57, "oxygen_bond_angstrom": 2.368, "share_of_its_oxygens_on_Si": 0.64, "share_of_its_oxygens_on_Hf": 0.43}, "Nb": {"effective_coordination_number": 5.19, "oxygen_bond_angstrom": 1.955, "share_of_its_oxygens_on_Si": 0.25, "share_of_its_oxygens_on_Hf": 0.75}}, "Si_O_Si_bridges": 39, "oxygens_on_one_Si": 18, "O_O_bonds": 0}, "HSE06_on_that_structure": {"vacuum_step_hafnia_less_silica_eV": -1.195, "slab_gap_eV": 4.639}, "structure_from_the_learned_potentials": {"cell_angstrom": [10.5, 10.5, 29.0], "elements": "O O O O Si O O Si O O O Si O O Si O O Si O O O O O O O O O O Si O Si O Si O O Si O Si O O O O Si O Si O O Si O O Si Si Si O O Si O O O O O Si Si O Si Si O Si Si Si O O O O O O O O O O O Hf Hf O Hf Hf O O O O O O O O O O O O O Hf O Hf O Hf O O O Hf O O O O Hf O O O O O Hf O Hf O Hf Hf Hf Hf Hf Hf Hf Hf O O O Hf Hf O O Hf O O O Hf O Hf Ca Ca O Nb O O Nb Ca Ca O Ca O O O O Ca O O O", "tags": "1011110101001111001100110100100110001000100101010101011100000001010010011121111122212121112221212222221212111222111122121121111121221222222211121111111111111111111", "positions_angstrom": [[1.245, 2.089, 9.873], [8.316, 8.392, 5.516], [4.312, 3.774, 11.664], [8.122, 9.555, 12.532], [4.495, 2.14, 11.748], [9.96, 3.572, 19.888], [6.318, 6.711, 5.337], [6.547, 2.067, 13.856], [1.421, 1.264, 5.591], [6.498, 10.121, 10.371], [6.534, 1.057, 6.016], [5.37, 5.598, 6.029], [4.155, 9.228, 10.456], [4.378, 4.959, 9.436], [7.654, 6.134, 11.443], [3.338, 1.609, 12.72], [9.181, 1.003, 5.657], [1.27, 0.757, 8.888], [2.006, 0.015, 19.51], [8.205, 2.119, 13.771], [0.269, 9.429, 5.792], [5.67, 9.144, 5.824], [7.986, 5.874, 12.957], [3.089, 7.328, 9.212], [2.613, 5.385, 7.632], [3.483, 5.106, 14.12], [7.86, 4.992, 8.193], [8.038, 2.604, 7.374], [4.901, 5.089, 10.944], [3.978, 0.631, 5.792], [2.709, 4.539, 6.248], [8.946, 6.104, 10.263], [3.424, 7.803, 10.77], [3.137, 3.019, 6.545], [5.168, 0.045, 8.089], [8.206, 8.943, 8.416], [1.161, 10.02, 9.887], [0.126, 0.5, 6.174], [1.202, 4.577, 5.655], [2.591, 0.856, 7.961], [6.413, 0.594, 14.554], [9.595, 8.329, 7.837], [6.825, 8.054, 6.098], [6.508, 5.086, 10.94], [2.78, 1.459, 6.46], [4.475, 1.351, 10.3], [8.992, 4.563, 5.854], [3.019, 5.63, 15.56], [10.44, 6.802, 5.863], [5.994, 1.926, 12.334], [10.389, 5.257, 6.336], [7.487, 9.102, 11.156], [3.793, 6.082, 8.472], [6.928, 7.597, 11.212], [9.582, 3.6, 9.855], [3.334, 0.462, 18.563], [3.939, 5.173, 5.36], [8.042, 10.459, 7.85], [7.034, 8.044, 7.727], [0.086, 0.824, 7.787], [4.993, 6.322, 7.429], [9.786, 8.22, 6.222], [7.77, 4.099, 6.844], [8.654, 8.956, 9.972], [9.235, 4.966, 9.063], [5.03, 10.432, 9.742], [6.305, 4.276, 6.185], [5.329, 0.082, 6.466], [0.503, 3.359, 10.664], [7.97, 1.132, 6.739], [10.423, 5.112, 7.971], [2.037, 7.88, 11.569], [2.549, 1.899, 18.247], [10.215, 7.006, 19.88], [5.817, 7.08, 23.609], [2.999, 4.276, 16.495], [7.668, 8.718, 17.972], [7.369, 3.484, 19.683], [3.681, 10.368, 17.152], [4.258, 6.539, 11.454], [8.579, 1.829, 21.846], [1.859, 8.826, 23.235], [4.446, 0.077, 22.136], [4.81, 3.608, 20.07], [9.693, 3.579, 22.136], [6.343, 5.241, 19.561], [5.857, 5.324, 21.653], [10.434, 4.71, 13.801], [7.59, 1.764, 17.817], [7.168, 0.046, 19.567], [8.258, 7.075, 23.661], [3.007, 0.077, 23.66], [3.33, 5.327, 21.848], [10.135, 1.76, 17.978], [0.566, 7.079, 23.607], [1.994, 3.529, 19.871], [5.817, 3.576, 23.611], [0.609, 8.825, 21.65], [3.007, 3.576, 23.663], [1.858, 5.326, 23.235], [8.258, 0.076, 23.659], [7.111, 8.826, 23.236], [10.153, 8.815, 17.949], [1.859, 1.824, 23.235], [10.393, 5.179, 17.793], [0.607, 5.327, 21.649], [4.83, 7.07, 20.032], [0.794, 8.865, 19.532], [7.771, 5.248, 17.951], [3.33, 1.828, 21.847], [8.581, 8.826, 21.846], [8.578, 5.328, 21.845], [8.796, 0.038, 18.112], [1.54, 6.297, 15.349], [1.286, 4.726, 10.829], [2.424, 8.068, 18.757], [8.258, 3.578, 23.663], [5.857, 1.819, 21.653], [3.576, 3.711, 18.397], [0.607, 1.818, 21.651], [8.515, 0.096, 14.218], [8.552, 10.314, 16.124], [7.11, 1.825, 23.237], [6.326, 8.664, 19.566], [10.314, 5.427, 15.747], [0.861, 5.175, 19.574], [0.884, 1.825, 19.524], [8.779, 3.41, 18.066], [4.444, 3.578, 22.139], [6.141, 1.88, 19.437], [3.007, 7.076, 23.661], [5.858, 8.824, 21.653], [4.522, 0.324, 19.765], [9.696, 0.078, 22.134], [7.11, 5.326, 23.237], [3.33, 8.827, 21.846], [0.567, 3.579, 23.605], [4.445, 7.079, 22.136], [5.817, 0.078, 23.609], [0.566, 0.077, 23.607], [8.898, 6.712, 16.031], [8.814, 7.089, 18.094], [9.184, 3.673, 15.85], [9.695, 7.077, 22.134], [1.823, 5.738, 12.738], [1.414, 0.618, 12.06], [5.03, 5.331, 18.088], [3.91, 7.09, 18.181], [2.615, 5.613, 18.759], [1.25, 2.627, 14.922], [10.228, 2.811, 14.06], [0.446, 7.911, 9.908], [5.789, 0.01, 16.636], [5.022, 2.272, 17.858], [3.548, 2.869, 14.745], [7.457, 6.991, 19.775], [5.184, 8.49, 17.955], [3.87, 6.82, 16.278], [0.213, 2.637, 12.116], [7.204, 5.136, 14.902], [9.982, 0.058, 19.983], [10.343, 0.69, 13.811], [5.899, 3.284, 14.645]]}, "structure_after_r2SCAN": {"cell_angstrom": [10.5, 10.5, 29.0], "elements": "O O O O Si O O Si O O O Si O O Si O O Si O O O O O O O O O O Si O Si O Si O O Si O Si O O O O Si O Si O O Si O O Si Si Si O O Si O O O O O Si Si O Si Si O Si Si Si O O O O O O O O O O O Hf Hf O Hf Hf O O O O O O O O O O O O O Hf O Hf O Hf O O O Hf O O O O Hf O O O O O Hf O Hf O Hf Hf Hf Hf Hf Hf Hf Hf O O O Hf Hf O O Hf O O O Hf O Hf Ca Ca O Nb O O Nb Ca Ca O Ca O O O O Ca O O O", "tags": "1011110101001111001100110100100110001000100101010101011100000001010010011121111122212121112221212222221212111222111122121121111121221222222211121111111111111111111", "positions_angstrom": [[1.309, 2.142, 9.772], [8.316, 8.392, 5.516], [4.317, 3.828, 11.583], [8.336, 9.601, 12.45], [4.68, 2.232, 11.702], [10.579, 3.745, 19.615], [6.318, 6.711, 5.337], [6.866, 2.287, 13.676], [1.421, 1.264, 5.591], [6.533, 10.09, 10.392], [6.534, 1.057, 6.016], [5.37, 5.598, 6.029], [4.151, 9.308, 10.446], [4.459, 4.995, 9.417], [7.746, 6.133, 11.501], [3.626, 1.621, 12.737], [9.181, 1.003, 5.657], [1.27, 0.757, 8.888], [2.614, 0.197, 19.23], [8.518, 2.321, 13.569], [0.269, 9.429, 5.792], [5.67, 9.144, 5.824], [8.15, 5.849, 12.991], [3.141, 7.371, 9.176], [2.613, 5.385, 7.632], [3.883, 5.084, 13.909], [7.86, 4.992, 8.193], [8.038, 2.604, 7.374], [4.984, 5.14, 10.92], [3.978, 0.631, 5.792], [2.709, 4.539, 6.248], [8.968, 6.11, 10.262], [3.469, 7.856, 10.725], [3.137, 3.019, 6.545], [5.168, 0.045, 8.089], [8.206, 8.943, 8.416], [1.171, 10.043, 9.909], [0.126, 0.5, 6.174], [1.202, 4.577, 5.655], [2.591, 0.856, 7.961], [6.74, 0.775, 14.295], [9.595, 8.329, 7.837], [6.825, 8.054, 6.098], [6.58, 5.111, 10.986], [2.78, 1.459, 6.46], [4.61, 1.412, 10.274], [8.992, 4.563, 5.854], [3.466, 5.724, 15.302], [10.44, 6.802, 5.863], [6.232, 2.196, 12.179], [10.389, 5.257, 6.336], [7.563, 9.1, 11.164], [3.793, 6.082, 8.472], [7.012, 7.605, 11.331], [9.619, 3.614, 9.866], [3.919, 0.646, 18.263], [3.939, 5.173, 5.36], [8.042, 10.459, 7.85], [7.034, 8.044, 7.727], [0.086, 0.824, 7.787], [4.993, 6.322, 7.429], [9.786, 8.22, 6.222], [7.77, 4.099, 6.844], [8.676, 8.926, 9.955], [9.235, 4.966, 9.063], [5.087, 10.462, 9.737], [6.305, 4.276, 6.185], [5.329, 0.082, 6.466], [0.626, 3.449, 10.535], [7.97, 1.132, 6.739], [10.423, 5.112, 7.971], [2.097, 7.878, 11.539], [3.128, 2.079, 17.949], [10.849, 7.194, 19.593], [6.464, 7.252, 23.317], [3.431, 4.439, 16.326], [8.272, 8.883, 17.755], [7.97, 3.688, 19.433], [4.224, 10.562, 16.838], [4.336, 6.602, 11.393], [9.227, 2.0, 21.555], [2.507, 8.997, 22.943], [5.093, 0.248, 21.844], [5.431, 3.8, 19.787], [10.34, 3.75, 21.844], [6.917, 5.432, 19.26], [6.505, 5.495, 21.361], [10.786, 4.86, 13.577], [8.164, 1.969, 17.586], [7.757, 0.223, 19.3], [8.906, 7.246, 23.369], [3.654, 0.248, 23.368], [3.978, 5.498, 21.556], [10.699, 1.938, 17.697], [1.213, 7.25, 23.315], [2.587, 3.706, 19.578], [6.464, 3.748, 23.319], [1.256, 8.996, 21.358], [3.654, 3.748, 23.371], [2.506, 5.498, 22.943], [8.905, 0.247, 23.367], [7.759, 8.997, 22.944], [10.734, 9.023, 17.664], [2.507, 1.996, 22.943], [10.938, 5.379, 17.524], [1.255, 5.498, 21.357], [5.436, 7.236, 19.715], [1.4, 9.056, 19.224], [8.306, 5.432, 17.653], [3.977, 1.999, 21.555], [9.229, 8.997, 21.554], [9.226, 5.499, 21.553], [9.348, 0.221, 17.859], [2.0, 6.412, 15.097], [1.374, 4.849, 10.565], [3.006, 8.29, 18.351], [8.905, 3.749, 23.371], [6.505, 1.99, 21.361], [4.157, 3.895, 18.159], [1.254, 1.989, 21.359], [8.796, 0.276, 14.003], [8.868, 10.496, 15.899], [7.757, 1.996, 22.945], [6.917, 8.823, 19.276], [10.736, 5.62, 15.47], [1.461, 5.361, 19.286], [1.474, 1.999, 19.225], [9.354, 3.598, 17.843], [5.092, 3.749, 21.847], [6.738, 2.067, 19.162], [3.654, 7.248, 23.369], [6.505, 8.996, 21.361], [5.128, 0.496, 19.445], [10.343, 0.249, 21.842], [7.757, 5.498, 22.945], [3.977, 8.998, 21.554], [1.214, 3.75, 23.313], [5.092, 7.25, 21.844], [6.465, 0.249, 23.317], [1.213, 0.248, 23.315], [9.408, 6.963, 15.811], [9.42, 7.272, 17.861], [9.578, 3.87, 15.659], [10.343, 7.249, 21.842], [2.175, 5.656, 12.524], [1.671, 0.711, 11.997], [5.616, 5.491, 17.749], [4.482, 7.272, 17.846], [3.243, 5.834, 18.583], [1.571, 2.803, 14.821], [10.546, 2.971, 13.947], [0.45, 7.889, 9.967], [6.338, 0.211, 16.407], [5.589, 2.444, 17.594], [3.874, 2.819, 14.771], [8.065, 7.153, 19.521], [5.786, 8.639, 17.638], [4.371, 6.916, 15.958], [0.547, 2.783, 12.028], [7.449, 5.279, 15.066], [10.595, 0.238, 19.696], [10.629, 0.874, 13.665], [6.23, 3.418, 14.586]]}, "run_times": ["melt and quench of 2 cells with the learned potential PET-MAD, 64 runs (163 atoms): 3,437 to 7,328 s each on 4 vCPUs (AMD EPYC).", "r²SCAN relaxation, 128 runs (163 atoms): 124 to 927 s each on 16 vCPUs (AMD EPYC, Intel Xeon).", "HSE06 single point, 4 runs (163 atoms): 582 to 1,084 s each on 16 vCPUs (AMD EPYC, Intel Xeon)."]}